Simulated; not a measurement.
{"material": "amorphous Fe₇₀Si₂₀P₅Zr₅", "nominal_atomic_percent": {"Fe": 70.0, "P": 5.0, "Si": 20.0, "Zr": 5.0}, "how_its_cells_were_made": "The learned potential PET-OMat-S 1.0 cooled 4 melts of about 100 atoms (starting temperature 1700 to 1800 K) at 18 to 20 K/ps, with its pressure corrected to DFT's, to 45% of their starting temperature, and then to 300 K in a few ps. VASP, in r²SCAN at one k-point, with collinear spin from a ferromagnetic start, then relaxed each glass's atoms and volume at 0 K. So fast a quench leaves more disorder than a real glass has, and the composition may really crystallise or unmix.", "cell": "Number 1 of 4. One cell's values scatter about the glass's.", "atoms_in_the_cell": {"Fe": 69, "P": 4, "Si": 20, "Zr": 5}, "structure": {"method": "A learned potential's quench, relaxed in r²SCAN by VASP.", "cubic_cell_side_angstrom": 10.664, "positions_angstrom": {"Fe": [[7.51, 9.78, 2.95], [7.43, 3.16, 1.94], [2.66, 0.44, 1.43], [3.07, 9.54, 5.34], [0.74, 9.6, 8.61], [4.02, 1.11, 6.05], [4.36, 4.35, 8.92], [6.55, 5.75, 9.27], [0.42, 9.63, 5.65], [7.29, 5.27, 6.5], [9.37, 4.7, 5.45], [4.14, 6.91, 9.0], [3.32, 4.88, 3.77], [0.17, 0.16, 1.05], [3.34, 0.95, 3.69], [4.34, 10.16, 10.45], [4.26, 7.73, 6.6], [2.67, 6.32, 1.99], [1.29, 1.26, 5.24], [1.82, 7.21, 10.1], [10.62, 7.11, 8.53], [1.53, 8.6, 1.74], [9.91, 8.78, 2.65], [3.15, 3.03, 2.24], [6.77, 1.32, 6.32], [5.73, 9.14, 1.72], [4.9, 3.49, 6.41], [5.14, 6.74, 2.56], [9.78, 6.35, 3.64], [9.41, 1.95, 5.14], [3.02, 5.33, 6.24], [2.69, 4.61, 0.08], [5.45, 5.75, 4.91], [3.23, 9.1, 8.39], [1.77, 7.57, 6.87], [7.52, 1.48, 3.72], [5.56, 3.58, 0.11], [9.27, 10.28, 9.64], [8.74, 3.34, 7.41], [3.64, 9.13, 2.97], [3.75, 8.07, 0.67], [2.25, 0.72, 9.49], [6.76, 7.63, 6.9], [5.31, 2.59, 4.18], [10.42, 8.4, 10.63], [8.16, 3.91, 10.06], [1.34, 2.4, 0.41], [6.85, 5.43, 1.11], [10.64, 1.62, 9.17], [9.19, 4.97, 1.67], [8.37, 0.48, 1.27], [7.44, 10.12, 7.8], [0.96, 3.85, 4.76], [9.72, 0.65, 7.14], [1.0, 4.32, 2.19], [0.37, 5.07, 7.2], [6.2, 7.63, 0.03], [5.68, 8.29, 4.4], [9.55, 7.08, 6.29], [7.6, 7.31, 2.48], [5.41, 9.83, 6.47], [6.81, 10.28, 10.24], [0.94, 1.91, 2.9], [7.42, 4.92, 3.57], [9.67, 2.54, 1.03], [8.79, 6.53, 10.6], [1.23, 7.88, 4.03], [8.08, 1.59, 8.76], [8.01, 8.1, 9.02]], "P": [[0.78, 6.04, 5.26], [2.02, 9.44, 10.46], [9.54, 9.0, 7.49], [7.13, 1.93, 0.03]], "Si": [[9.67, 0.49, 3.29], [6.54, 3.58, 8.16], [8.23, 8.8, 0.76], [0.26, 6.59, 1.44], [4.66, 5.8, 0.37], [3.49, 7.18, 4.41], [1.4, 10.22, 3.45], [2.2, 5.61, 8.49], [0.14, 2.77, 6.76], [5.21, 5.72, 7.26], [9.55, 3.42, 3.35], [2.09, 0.2, 7.18], [8.79, 5.64, 8.24], [5.55, 0.04, 4.28], [3.05, 2.94, 4.99], [3.58, 2.34, 10.52], [7.32, 3.33, 5.3], [7.7, 6.92, 4.81], [5.58, 8.91, 8.72], [5.28, 4.27, 2.49]], "Zr": [[0.09, 4.56, 9.94], [2.42, 2.92, 7.92], [5.36, 1.18, 1.74], [5.14, 1.2, 8.58], [8.21, 9.68, 5.31]]}}, "density": {"method": "The volume that VASP's r²SCAN gave after the learned potential's quench.", "known_error": "Against 31 measured amorphous metals it was 3% high on average, and its root-mean-square error in a change was 9%.", "g_per_cm3": 6.84}}